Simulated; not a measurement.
{"title": "Diffusion of Mn through HfB₂, as an interstitial", "series": ["Guests in HfB₂, between the sites", "Mn in conducting borides, oxides and phosphides, between the sites"], "method": "Plane-wave PAW DFT in our DFT code, in a neutral periodic cell of the ideal crystal, of fixed size, at 0 K, with no zero-point energy or spin–orbit coupling. The learned potential PET-OMat-S 1.0 proposed starting structures, and gives none of the values. r²SCAN relaxed them with quicker settings: a 2×2×2 k-mesh, a smearing of 0.2 eV, coarser grids, larger cores for a host's late metals, and plane waves that fade out around 390 eV. r²SCAN's energies are single points at those structures, on a 5×5×5 mesh (interpolated from a coarser one) with that cutoff at 510 eV and a search for lower electronic and magnetic states, and are extrapolated from a smearing of 0.1 eV to none. PBEsol, RPBE and optB86b-vdW gave single points on the coarse mesh, with spin only where r²SCAN has moments and with those structures stretched to each one's own lattice, and take r²SCAN's correction for the mesh.", "search": "The potential found 11 forms and tried 63 paths between them. r²SCAN then made 18 relaxations, screened the saddles that could matter by single points, and made 9 climbing-image elastic bands, from bent starts. No saddle's vibrations were calculated. The search lets the guest push out a host atom that stays near, but adds no other defect to the ideal crystal. This is diffusion through the perfect lattice, while in a real film grain boundaries are often much faster.", "definitions": "The migration barrier is the highest saddle of the lowest path found on which the guest can travel without end, over the defect's lowest form. The highest saddle over the guest's own element is the solution energy plus the barrier. The guest comes from face-centred cubic Mn (not the measured α phase), begun antiferromagnetic, whose atoms' moments, in μB, are 3.7 in r²SCAN, 0.8 in PBEsol, 2.1 in RPBE and 1.3 in optB86b-vdW. A relaxation volume is by how much the defect would swell the crystal at a fixed shape (which the bulk modulus also assumes), and directions are on the conventional cell's three axes.", "known_errors": "Interstitials' barriers in compounds haven't been checked against measurements. In tests, a final mesh 1.6 times as dense moved 9 barriers by 0.01 eV on average (0.4% of their size, and 0.03 eV at most), and 21 vacancies' formation energies by 0.03 eV on average (1.4% of their size, and 0.13 eV at most). Cells of twice the size moved 14 barriers by 0.09 eV on average (3.0% of their size, and 0.39 eV at most), and 12 vacancies' formation energies by 0.07 eV on average (2.3% of their size, and 0.29 eV at most). VASP in our DFT code's place moved 7 barriers by 0.01 eV on average (0.3% of their size, and 0.02 eV at most), and 4 vacancies' formation energies by 0.01 eV on average (0.3% of their size, and 0.02 eV at most). The search can miss a lower path or form. Of 53 routes that a test searched again, twice as hard and with other potentials, 4 ended with a saddle or a resting form over 0.1 eV lower, and 2 with one that much higher, by up to 23% of the barrier. ", "host": {"name": "HfB₂", "structure": "AlB₂ type", "space_group": "P6/mmm (191)", "r²SCAN lattice constants, Å": [3.137, 3.137, 3.479], "r²SCAN bulk modulus, GPa": 258, "supercell": "192 sites, at least 12.55 Å from their images", "formation energy, eV per atom": {"r²SCAN": -1.07, "PBEsol": -1.08, "RPBE": -0.98, "optB86b-vdW": -1.04}, "r²SCAN mean Bader charges, e": {"Hf": 1.7, "B": -0.85}, "r²SCAN chemical potentials, in eV from the pure elements'": {"Hf-rich": {"Hf": 0.0, "B": -1.6}, "B-rich": {"Hf": -3.21, "B": 0.0}}}, "values": {"migration barrier, eV": {"r²SCAN": 1.89, "PBEsol": 1.33, "RPBE": 1.85, "optB86b-vdW": 1.5}, "solution energy, eV": {"r²SCAN": 8.71, "PBEsol": 8.67, "RPBE": 8.12, "optB86b-vdW": 8.37}, "highest saddle over the guest's own element, eV": {"r²SCAN": 10.6, "PBEsol": 10.0, "RPBE": 9.97, "optB86b-vdW": 9.87}, "directions": "That barrier is for travel within the (0 0 1) plane or any equivalent.", "migration barrier in all three dimensions, eV": {"r²SCAN": 2.18, "PBEsol": 1.88, "RPBE": 2.18, "optB86b-vdW": 1.97}, "with the guest never resting on a host atom's site": {"lowest such form over the lowest of all, eV": {"r²SCAN": 1.32, "PBEsol": 0.91, "RPBE": 1.21, "optB86b-vdW": 1.05}, "migration barrier from that form, eV": {"r²SCAN": 0.57, "PBEsol": 0.42, "RPBE": 0.64, "optB86b-vdW": 0.45}}, "agreement": "r²SCAN, PBEsol, RPBE and optB86b-vdW put the migration barrier from 1.33 to 1.89 eV, a spread of 30% of r²SCAN's value."}, "rates": {"about": "Each is log₁₀ of a rate in s⁻¹, as ν exp(−E/kT) with that functional's energy. ν is 4.6 THz, the frequency in a sine-shaped well of the limiting hop's r²SCAN height, length and mass. That leaves out the entropy and the number of equivalent hops, which can add two or more decades, and an error of 0.1 eV is 0.75 decades at 400 °C.", "one interstitial's passages over the highest saddle": {"100 °C": {"r²SCAN": -12.9, "PBEsol": -5.3, "RPBE": -12.3, "optB86b-vdW": -7.6}, "400 °C": {"r²SCAN": -1.5, "PBEsol": 2.7, "RPBE": -1.2, "optB86b-vdW": 1.5}, "800 °C": {"r²SCAN": 3.8, "PBEsol": 6.4, "RPBE": 4.0, "optB86b-vdW": 5.6}}}, "the lowest form, in r²SCAN": {"form": "The guest is on a site of B, 0.16 Å from its centre. Empty or shared site: B (1.7 Å from the guest). An atom of B (1.9 Å from the guest) lies off the sites, 1.47 Å from an atom of B. An atom of B (1.9 Å from the guest) lies off the sites, 1.47 Å from an atom of B.", "guest's nearest atoms' distances, Å": {"B": [1.9, 1.9, 2.02, 2.02]}, "guest's moment, μB": 1.79, "relaxation volume, Å³": 24.2, "atoms around the guest (x y z from it, Å)": "B 0.74 -1.75 0.00; B -0.74 -1.75 0.00; B -1.68 1.12 0.00; B 1.68 1.12 0.00; Hf -1.68 -0.73 1.82; Hf -1.68 -0.73 -1.82; Hf 1.68 -0.73 -1.82; Hf 1.68 -0.73 1.82; Hf 0.00 1.97 -1.75; Hf 0.00 1.97 1.75; B -3.21 0.17 0.00; B 3.21 0.17 0.00; B 1.60 2.88 0.00; B -1.60 2.88 0.00; B -1.90 -2.72 0.00; B 1.91 -2.72 0.00; B 0.00 0.16 -3.48; B 0.00 0.16 3.48"}, "the highest saddle, in r²SCAN": {"on a hop in which": "the guest moves 1.04 Å", "guest's nearest atoms' distances, Å": {"B": [1.91, 2.04, 2.12, 2.25, 2.48], "Hf": [1.98, 2.14]}, "guest's Bader charge, e": -0.18, "guest's Bader volume, Å³": 9.5, "guest's moment, μB": 0.72, "relaxation volume, Å³": 18.5, "atoms around the guest (x y z from it, Å)": "B 0.45 -0.56 -1.77; Hf 0.56 1.87 0.32; B -1.20 0.40 -1.61; B 0.43 -0.52 2.01; Hf -1.35 -1.64 0.29; B -1.12 0.41 1.91; B 1.93 0.42 -1.50; Hf 2.01 -1.46 0.25; B 0.40 -2.32 -1.56; B 1.98 0.44 1.99; B -1.15 2.27 -1.54; Hf -2.66 1.31 0.22; B 0.41 -2.34 2.02; B -2.75 -0.51 -1.55; B -1.15 2.29 2.01; B 1.99 2.28 -1.55; B -2.74 -0.50 1.99"}, "path": {"about": "Energies here are r²SCAN's with the quicker settings, over form A, which is the lowest with the final ones. These hops can be repeated without end, and each round advances the guest by 1.57 Å along [1 1 0] on average.", "forms": {"A": {"energy, eV": 0.0, "form": "The guest is on a site of B, 0.16 Å from its centre. Empty or shared site: B (1.7 Å from the guest). An atom of B (1.9 Å from the guest) lies off the sites, 1.47 Å from an atom of B. An atom of B (1.9 Å from the guest) lies off the sites, 1.47 Å from an atom of B."}, "B": {"energy, eV": 1.7, "form": "The guest lies off the sites, 1.38 Å from the nearest."}, "C": {"energy, eV": 1.73, "form": "The guest lies off the sites, 1.32 Å from the nearest."}}, "hops": [{"from": "B", "to": "C", "in which": "the guest moves 1.04 Å", "top, eV": 1.94}, {"from": "C", "to": "B", "in which": "the guest moves 1.04 Å", "top, eV": 1.94}]}, "run_times": ["r²SCAN relaxation of the perfect supercell, in our DFT code (192 atoms): 156 s on 16 vCPUs (AMD EPYC).", "r²SCAN single points at the full cutoff, on the fine mesh with a search for lower electronic states, and on the coarse mesh, in our DFT code (192 atoms): 984 s on 32 vCPUs (AMD EPYC).", "single points in PBEsol, RPBE, optB86b-vdW, in our DFT code (192 atoms): 510 s on 8 vCPUs (AMD EPYC).", "relaxations of a reference crystal or molecule in each functional, in our DFT code, 8 runs (2 to 36 atoms): 10 to 60 s each on 8 vCPUs (AMD EPYC, Intel Xeon).", "a search for forms and paths with the learned potential PET-OMat-S 1.0, which only proposes structures (193 atoms): 1,466 s on 8 vCPUs (Intel Xeon).", "a stretch of the search for the lowest path, which is many r²SCAN relaxations and elastic bands, in our DFT code (193 atoms): 1,313 s on one H100.", "r²SCAN single points at the full cutoff, on the fine mesh with a search for lower electronic states, and on the coarse mesh, in our DFT code, 4 runs (193 atoms): 46 to 85 s each on one H100.", "single points in PBEsol, RPBE, optB86b-vdW, in our DFT code (193 atoms): 192 s on one H100."]}